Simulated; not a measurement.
{"formula": "AgCuIn2Te4", "space_group": "I-42m", "property": "electric field gradients and quadrupole couplings", "method": {"name": "r²SCAN+rVV10", "program": "dft", "known_error": "In our tests on 74 crystals, 83 quadrupole couplings of various elements lay typically 10% from the measured ones, and within 25% four times in five, though small ones can be far off."}, "notes": ["The gradients are for atoms at rest. Vzz is the tensor's principal value of largest size. A coupling is the size of eQVzz/h, for the isotope's tabulated quadrupole moment Q (Stone, IAEA, INDC(NDS)-0833, 2021).", "Spin–orbit coupling is left out, which can move the gradients at and beside In and Te. In our tests it moved some heavy elements' by next to nothing, and Bi's in Bi₂Se₃ by over half.", "The remaining notes are on the crystal's structure and ground state.", "The ground state's two gaps alone don't show whether spin–orbit coupling has inverted the bands.", "r²SCAN+rVV10 puts Cu's and Ag's filled d levels too high, so such a compound's gap is typically 0.6 to 1.1 eV too narrow, and can close.", "With spin–orbit coupling a gap in r²SCAN+rVV10 is usually too narrow, unless the bands are inverted, so it needn't be nearer the real one than the gap without."], "structure": {"cell": {"a": 6.332, "c": 12.583}, "sites": [["Ag", "2a", 0, 0, 0], ["Cu", "2b", 0, 0, 0.5], ["In", "4d", 0, 0.5, 0.25], ["Te", "8i", 0.2365, 0.2365, 0.3855]], "relaxed_in": "r²SCAN+rVV10", "starting_structure": "a calculated one from the Alexandria database"}, "values": {"sites": {"Ag": {"Vzz_1e21_V_per_m2": 0.52, "asymmetry": 0.0}, "Cu": {"Vzz_1e21_V_per_m2": -1.08, "asymmetry": 0.0, "Vzz_axis": "along c", "isotope": "63Cu", "quadrupole_coupling_size_MHz": 5.77, "highest_NQR_line_MHz": 2.88}, "In": {"Vzz_1e21_V_per_m2": 0.043, "asymmetry": 0.0, "isotope": "115In", "quadrupole_coupling_size_MHz": 0.811, "highest_NQR_line_MHz": 0.135}, "Te": {"Vzz_1e21_V_per_m2": -26.7, "asymmetry": 0.63}}}, "ground_state": {"method": "r²SCAN+rVV10", "program": "dft", "energy_above_hull_meV_per_atom": 4, "magnetic_order": "none"}, "notes_on_the_results": {"notes": ["By Löwdin's projections, Cu's d orbitals hold 9.84 electrons, and dxy + dx²−y² − (dxz + dyz)/2 − dz² is −0.02, with z along the axis of Vzz. These counts move charge from anions to cations, so they compare only between sites with like neighbours, and to about 0.03 electron. A positive imbalance makes Vzz more positive, but uneven p orbitals, which aren't counted, often outweigh it."]}, "run_times": {"this_property": ["r²SCAN+rVV10 single point with electric field gradients (8 atoms, 147 k-points): 28 s on 4 vCPUs (AMD EPYC).", "r²SCAN+rVV10 single point (8 atoms, 147 k-points): 30 s on 4 vCPUs (AMD EPYC).", "Together these used 3.9 vCPU-minutes."]}}